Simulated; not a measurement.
{"formula": "Ba2LaAl2As4", "space_group": "C2/m", "property": "plasma frequency and Fermi velocity", "method": {"name": "r²SCAN+rVV10", "program": "The DFT code and BoltzTraP2 26.3.1", "known_error": "In our tests on 28 metals, its plasma frequencies missed the measured ones by 13% in the median and were mostly too high, most of all in the magnets Fe and FeSn, at 1.7 and 2.6 times the measured."}, "notes": ["BoltzTraP2 interpolated the bands from 262 irreducible k-points. The sums over the Fermi surface are at 300 K, without spin–orbit coupling. The plasma frequency is Drude's, unscreened. All electrons are taken to have one mean free path λ, which isn't calculated. Correlations that make electrons heavier are left out."], "structure": {"cell": {"a": 15.864, "b": 4.295, "c": 7.75, "beta": 110.21}, "sites": [["Ba", "4i", 0.1285, 0, 0.552], ["La", "2a", 0, 0, 0], ["Al", "4i", 0.324, 0, 0.0145], ["As", "4i", 0.2105, 0, 0.1798], ["As", "4i", 0.4727, 0, 0.2532]], "relaxed_in": "r²SCAN+rVV10", "starting_structure": "a calculated one from the Alexandria database"}, "values": {"plasma_frequency_eV": 2.44, "rms_fermi_velocity_1e5_m_per_s": 3.78, "resistivity_times_mean_free_path_1e-16_ohm_m2": 38.4, "lowest_plasma_frequency_eV": 1.37, "highest_plasma_frequency_eV": 3.57, "resistivity_times_mean_free_path_along_best_axis_1e-16_ohm_m2": 21.4, "resistivity_times_mean_free_path_along_worst_axis_1e-16_ohm_m2": 85.5}, "ground_state": {"method": "r²SCAN+rVV10", "program": "dft", "energy_above_hull_meV_per_atom": 81, "magnetic_order": "none"}, "notes_on_the_results": {"notes": ["The plasma frequency is 3.57 eV along b, 1.79 at 28° from the normal to the ab plane and 1.37 at 7° from [10−1], with a root mean square of 2.44. On their own k-mesh, these sums have 0.44 states per eV and atom at the Fermi level.", "The resistivity times λ is 21.4 × 10⁻¹⁶ Ω m² along b, 51.2 at 23° from the normal to the ab plane and 85.5 at 2° from [10−1], with a harmonic mean of 38.4."]}, "run_times": {"this_property": ["r²SCAN+rVV10 single point with band energies, 3 runs (9 atoms, 200 k-points): from 9 s (bands at 262 k-points) to 13 s (bands at 320 k-points) on 16 vCPUs, summing to 35 s.", "BoltzTraP2, band interpolation and Boltzmann transport, 2 runs (9 atoms, 5 bands): 2 s (91 irreducible k-points) and 3 s (262 irreducible k-points) on 4 vCPUs.", "Together these used 9.7 vCPU-minutes."]}}